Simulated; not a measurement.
{"formula": "YBiO2Se", "space_group": "P2_1/m", "property": "spin–orbit splittings at the band edges", "method": {"name": "r²SCAN with spin–orbit coupling", "program": "dft", "known_error": "In our tests on 11 semiconductors with no atom heavier than tellurium, r²SCAN's split-off energies were typically 5% under the measured ones (in Carrier and Wei, arXiv:cond-mat/0403409), while its gaps are usually too narrow, and its spin splittings have had only one test against measurement (Sakano et al., arXiv:1205.3005)."}, "notes": ["The bands, and so the gap, were made self-consistent with spin–orbit coupling, with no atom moved.", "The crystal has an inversion, which with time reversal keeps every level twofold, so no band's spins are split.", "Coordinates of k are in the reciprocal axes of the conventional cell.", "The remaining notes are on the crystal's structure and ground state.", "Without spin–orbit coupling, the gap in r²SCAN of a compound of Pb, Bi or Po can be far wider than the real one, as it is in PbTe and Bi₂Te₃.", "With spin–orbit coupling a gap in r²SCAN is usually too narrow, so it needn't be nearer the real one than the gap without."], "structure": {"cell": {"a": 6.527, "b": 3.996, "c": 7.701, "beta": 105.68}, "sites": [["Y", "2e", 0.184, 0.25, 0.4258], ["Bi", "2e", 0.1883, 0.25, 0.9098], ["O", "2e", 0.9809, 0.25, 0.6267], ["O", "2e", 0.9965, 0.25, 0.1214], ["Se", "2e", 0.5572, 0.25, 0.2901]], "relaxed_in": "r²SCAN", "starting_structure": "a calculated one from the Alexandria database"}, "values": {"r²SCAN_gap_without_the_coupling_eV": 2.44, "r²SCAN_gap_with_the_coupling_eV": 2.04, "valence_top_at": "zone-boundary point k = (0, 0, 0.5)", "conduction_bottom_at": "near k = (0.2, 0.33, 0.24)", "valence_spin_splitting_meV": 0, "valence_spin_splitting_coefficient_α_eV_Å": 0, "conduction_spin_splitting_meV": 0, "conduction_spin_splitting_coefficient_α_eV_Å": 0}, "ground_state": {"method": "r²SCAN", "program": "dft", "energy_above_hull_meV_per_atom": 82, "magnetic_order": "none"}, "notes_on_the_results": {"notes": ["Without the coupling, neither edge is a threefold level that lies clear of the other bands, so no split-off energy is given."]}, "run_times": {"this_property": ["r²SCAN+SOC single point with band energies (10 atoms, 50 k-points, with a search for the band edges over many further k-points): 12 s on 16 vCPUs (AMD EPYC)."]}}